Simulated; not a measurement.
{"formula": "C8H8NO9Pr", "space_group": "P-1", "property": "surface energy and band edges", "of": {"face": "(0 1 0)", "termination": "half a plane of H, with H at 0.31 Å, O (out of CON) at 0.67 Å, CN (out of CON) at 0.95 Å, C at 1.17 Å, half a plane of H at 1.71 Å and C at 1.80 Å beneath it as cut"}, "method": {"name": "r²SCAN+rVV10 on a slab", "program": "our DFT code"}, "notes": ["The cut isn't flat, but goes round some atoms.", "The cut breaks 3.0 Pr–O (2.58 Å) and 1.5 C–C (1.54 Å) bonds per nm², besides 3.0 H···O (1.88 Å) hydrogen bonds, for the two new faces together.", "The slab is bare and stoichiometric. A learned potential (PET-OMat) chose its cut and starting positions, from which r²SCAN+rVV10 relaxed it, with its middle held.", "The remaining notes are on the crystal's structure and ground state.", "Pr is calculated as trivalent, with its 4f electrons held in the core, so their moment and levels are left out. Its PAW file is pslibrary's, regenerated with an added f projector that was set by agreement with VASP.", "Pr's filled 4f level can really lie above the anions' bands, and narrow the gap greatly.", "The gap in r²SCAN+rVV10 is usually too narrow, unless a real 4f level lies inside it."], "caution": "Some of these results are doubtful; see the notes after them.", "structure": {"cell": {"a": 7.444, "b": 8.434, "c": 9.337, "alpha": 110.63, "beta": 103.9, "gamma": 100.37}, "sites": [["N", "2i", 0.1812, 0.4734, 0.3732], ["H", "2i", 0.0757, 0.3269, 0.9313], ["H", "2i", 0.059, 0.1601, 0.7806], ["H", "2i", 0.0118, 0.1335, 0.5266], ["H", "2i", 0.0983, 1.0941, -0.0007], ["H", "2i", 0.2319, 0.567, 0.334], ["H", "2i", 0.308, 0.1886, 0.0996], ["H", "2i", 0.315, 0.3819, 0.6954], ["H", "2i", 0.4109, 0.6078, 0.5856], ["Pr", "2i", 0.3471, 0.8475, 0.1085], ["C", "2i", 0.0119, 0.341, 0.2731], ["C", "2i", 0.0495, 0.785, 0.6652], ["C", "2i", 0.0616, 0.2308, 0.4833], ["C", "2i", 0.236, 0.9263, 0.7526], ["C", "2i", 0.2301, 0.37, 0.579], ["C", "2i", 0.2858, 0.4915, 0.5205], ["C", "2i", 0.4287, 0.4532, 0.0305], ["C", "2i", 0.4846, 0.905, 0.4952], ["O", "2i", 0.0098, 0.7907, 0.1462], ["O", "2i", 0.0707, 0.6588, 0.8606], ["O", "2i", 0.1988, 0.0932, 0.0871], ["O", "2i", 0.265, 0.0591, 0.7188], ["O", "2i", 0.2963, 0.5189, 0.0586], ["O", "2i", 0.3673, 0.9086, 0.8565], ["O", "2i", 0.3896, 0.7812, 0.358], ["O", "2i", 0.4584, 0.3175, 0.0461], ["O", "2i", 0.4444, 0.1111, 0.3768]], "relaxed_in": "r²SCAN+rVV10", "starting_structure": "a measured one from the Crystallography Open Database", "slab": {"atoms": 108, "thickness_A": 15.1, "surface_cell": {"a": 7.44, "b": 9.34, "gamma": 76.1}}}, "values": {"surface_energy_J_per_m2": null, "ionisation_energy_eV": null, "electron_affinity_eV": null}, "ground_state": {"method": "r²SCAN+rVV10", "program": "our DFT code", "energy_above_hull_meV_per_atom": 119, "magnetic_order_without_4f_moments": "none"}, "notes_on_the_results": {"notes": ["More than 3.5 Å below the face, neighbouring atoms move 0.6 Å against each other as the slab relaxes, so it may no longer be a piece of this crystal. So its figures are unreliable, and none is given as a value.", "The remaining notes are on the crystal's structure and ground state.", "The crystal's relaxation moved far from the starting structure."], "on_the_method": {"known_error": "None applies, since it gives no value."}}, "run_times": {"this_property": ["The learned potential PET-OMat, first guess at the structure, which DFT may not use (54 atoms): 21 s on 4 vCPUs (Intel Xeon).", "The learned potential PET-OMat, screening and relaxations of candidate slabs, 4 runs: from 8.7 min (at most 128 atoms, 1 face) to 37 min (at most 200 atoms, 8 faces) on 16 vCPUs (AMD EPYC), summing to 71 min.", "Our DFT code, r²SCAN+rVV10 relaxation in a fixed cell, 9 runs (cell with vacuum): from 39 s (108 atoms, 16 k-points, 2 steps) to 3.9 min (108 atoms, 20 k-points, 27 steps) on 16 vCPUs, summing to 14 min.", "Our DFT code, r²SCAN+rVV10 single point, 9 runs: from 13 s (108 atoms, 6 k-points, cell with vacuum) to 6.5 min (108 atoms, 36 k-points, cell with vacuum) on 16 vCPUs, summing to 18 min.", "Our DFT code, HSE06 single point with band energies (54 atoms, 3×3×3 k-mesh, bands at 3 k-points): 4.3 min on 32 vCPUs (AMD EPYC).", "Our DFT code, r²SCAN+rVV10 single point with band energies, 2 runs (54 atoms, bands at 1 k-point): 8 s (3×3×3 k-mesh) and 9 s (18 k-points) on 16 vCPUs (AMD EPYC).", "Our DFT code, HSE06 single point (108 atoms, 6 k-points, cell with vacuum): 49 min on 16 vCPUs (AMD EPYC).", "Together these used 43 vCPU-hours.", "These runs were for 4 cuts of its faces together."]}}